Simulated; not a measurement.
{"formula": "Ba2Au3Zn", "space_group": "Fmmm", "property": "plasma frequency and Fermi velocity", "method": {"name": "r²SCAN", "program": "The DFT code and BoltzTraP2 26.3.1", "known_error": "In our tests on 28 metals, its plasma frequencies missed the measured ones by 13% in the median and were mostly too high, most of all in the magnets Fe and FeSn, at 1.7 and 2.6 times the measured."}, "notes": ["BoltzTraP2 interpolated the bands from 2032 irreducible k-points. The sums over the Fermi surface are at 300 K, without spin–orbit coupling. The plasma frequency is Drude's, unscreened. All electrons are taken to have one mean free path λ, which isn't calculated. Correlations that make electrons heavier are left out."], "structure": {"cell": {"a": 8.735, "b": 9.467, "c": 16.367}, "sites": [["Ba", "8f", 0.25, 0.25, 0.25], ["Ba", "8g", 0.2431, 0, 0], ["Au", "8i", 0, 0, 0.1742], ["Au", "16m", 0, 0.2374, 0.413], ["Zn", "8i", 0, 0, 0.3337]], "relaxed_in": "r²SCAN", "starting_structure": "a calculated one from the Open Quantum Materials Database"}, "values": {"plasma_frequency_eV": 4.05, "rms_fermi_velocity_1e5_m_per_s": 4.92, "resistivity_times_mean_free_path_1e-16_ohm_m2": 17.2, "lowest_plasma_frequency_eV": 2.94, "highest_plasma_frequency_eV": 4.59, "resistivity_times_mean_free_path_along_best_axis_1e-16_ohm_m2": 14.3, "resistivity_times_mean_free_path_along_worst_axis_1e-16_ohm_m2": 26.4}, "ground_state": {"method": "r²SCAN", "program": "dft", "energy_above_hull_meV_per_atom": 0, "magnetic_order": "none"}, "notes_on_the_results": {"notes": ["The plasma frequency is 4.59 eV along c, 4.43 along b and 2.94 along a, with a root mean square of 4.05. On their own k-mesh, these sums have 0.73 states per eV and atom at the Fermi level.", "The resistivity times λ is 14.3 × 10⁻¹⁶ Ω m² along c, 15.1 along b and 26.4 along a, with a harmonic mean of 17.2."]}, "run_times": {"this_property": ["r²SCAN single point with band energies, 11 runs (12 atoms, 147 k-points): from 12 s (bands at 50 k-points) to 53 s (bands at 724 k-points) on 16 vCPUs (AMD EPYC), summing to 7.1 min.", "BoltzTraP2, band interpolation and Boltzmann transport, 5 runs (12 atoms): from 3 s (5 bands, 50 irreducible k-points) to 24 s (6 bands, 2,032 irreducible k-points) on 4 vCPUs (AMD EPYC), summing to 42 s.", "Together these used 1.9 vCPU-hours."]}}